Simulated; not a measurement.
{"formula": "CaTiTeO6", "space_group": "P-31c", "property": "band gap under pressure", "method": {"name": "r²SCAN, from cells of slightly less and more volume with the shape and atoms relaxed, at 0 K", "program": "dft", "known_error": "In our tests of r²SCAN on nine mostly stiff crystals without moments, the gap's dE/d ln V was on average 1.0 eV from the measured one and its dE/dP 7 meV per GPa, though a soft crystal's error per GPa can be many times that."}, "notes": ["The slopes leave out spin–orbit coupling, which can change them.", "The remaining notes are on the crystal's structure and ground state.", "In a wide-gap oxide of Ti, V, Nb, Ta, Mo or W, the gap in r²SCAN is typically 0 to 15% below the measured edge of absorption, by our tests."], "structure": {"cell": {"a": 5.161, "c": 10.01}, "sites": [["Ca", "2b", 0, 0, 0], ["Ti", "2c", "1/3", "2/3", 0.25], ["Te", "2d", "2/3", "1/3", 0.25], ["O", "12i", 0.0062, 0.3759, 0.6434]], "relaxed_in": "r²SCAN", "starting_structure": "a calculated one from the Alexandria database"}, "values": {"gap_slope_with_pressure_meV_per_GPa": 15.9, "gap_slope_with_log_volume_eV": -1.58, "least_direct_gap_slope_with_log_volume_eV": -1.45, "hydrostatic_bulk_modulus_GPa": 99.5}, "ground_state": {"method": "r²SCAN", "program": "dft", "energy_above_hull_meV_per_atom": 0, "band_gap_eV": 3.18, "band_gap_with_spin_orbit_eV": 3.18, "magnetic_order": "none"}, "notes_on_the_results": {"notes": ["With 2% less and more volume (steps of 0.02 in ln V), and the shape and atoms relaxed, the pressure changes by +2.09 and −1.89 GPa, which is a bulk modulus of 99.5 GPa. Each 1% of volume changes a by 0.16% and c by 0.68%.", "The r²SCAN gap changes by +31 meV when squeezed and by −32 meV when stretched, so dE/d ln V is −1.58 eV and dE/dP is 15.9 meV per GPa.", "The least direct gap changes by +28 meV when squeezed and by −29 meV when stretched, so its dE/d ln V is −1.45 eV and its dE/dP is 14.5 meV per GPa."]}, "run_times": {"this_property": ["r²SCAN relaxation in a fixed cell, 5 runs (18 atoms, 196 k-points): from 8 s (1 step) to 14 s (3 steps) on 16 vCPUs (AMD EPYC), summing to 51 s.", "r²SCAN single point with band energies, 3 runs (18 atoms, 48 k-points, bands at 29 k-points): 12 to 13 s each on 4 vCPUs (AMD EPYC), summing to 37 s.", "Together these used 16 vCPU-minutes."]}}